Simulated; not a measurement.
{"formula": "La2Ni3RuSi4", "space_group": "P-4m2", "property": "electric field gradients and quadrupole couplings", "method": {"name": "r²SCAN", "program": "our DFT code", "known_error": "In our tests on 74 crystals, 83 quadrupole couplings of various elements lay typically 10% from the measured ones, and within 25% four times in five, though small ones can be far off."}, "notes": ["The gradients are for atoms at rest. Vzz is the tensor's principal value of largest size. A coupling is the size of eQVzz/h, for the isotope's tabulated quadrupole moment Q (Stone, IAEA, INDC(NDS)-0833, 2021). A site's number counts its element's sites in the structure's order."], "caution": "Some of these results are doubtful; see the notes after them.", "values": {"sites": {"La": {"Vzz_1e21_V_per_m2": 2.15, "asymmetry": 0.91, "Vzz_axis": "along c", "isotope": "139La", "quadrupole_coupling_size_MHz": 10.7, "highest_NQR_line_MHz": 2.09}, "Ni1": {"Vzz_1e21_V_per_m2": -1.88, "asymmetry": 0.0, "isotope": "61Ni", "quadrupole_coupling_size_MHz": 7.37, "highest_NQR_line_MHz": 3.69}, "Ni2": {"Vzz_1e21_V_per_m2": -0.85, "asymmetry": 0.46, "isotope": "61Ni", "quadrupole_coupling_size_MHz": 3.34, "highest_NQR_line_MHz": 1.73}, "Ru": {"Vzz_1e21_V_per_m2": -0.77, "asymmetry": 0.0, "isotope": "101Ru", "quadrupole_coupling_size_MHz": 8.62, "highest_NQR_line_MHz": 2.58}, "Si1": {"Vzz_1e21_V_per_m2": -4.09, "asymmetry": 0.0}, "Si2": {"Vzz_1e21_V_per_m2": -4.26, "asymmetry": 0.0}, "Si3": {"Vzz_1e21_V_per_m2": 1.26, "asymmetry": 0.84}}}, "structure": {"cell": {"a": 4.068, "c": 9.894}, "sites": [["La", "2g", 0, 0.5, 0.2597], ["Ni", "1a", 0, 0, 0], ["Ni", "2g", 0, 0.5, 0.6201], ["Ru", "1b", 0.5, 0.5, 0], ["Si", "1c", 0.5, 0.5, 0.5], ["Si", "1d", 0, 0, 0.5], ["Si", "2g", 0, 0.5, 0.8735]], "relaxed_in": "r²SCAN", "starting_structure": "a calculated one from the Alexandria database"}, "ground_state": {"method": "r²SCAN", "program": "our DFT code", "energy_above_hull_meV_per_atom": 5, "magnetic_order": "none"}, "notes_on_the_results": {"notes": ["The gradient at Ni1 and Ni2 is less sure than the known error says. In our repeats of gradients over 0.3 × 10²¹ V/m² that passed our other checks, our DFT code's and VASP's sizes differed by over a quarter at 17 of 48 sites of Ni and 12 of 44 of Ir, against 4% of all others.", "At Ni1, Ni2, Ru, Si1, Si2 and Si3, a coarser mesh of k-points may change the gradient by up to a quarter, or by 0.04 × 10²¹ V/m² where it is small.", "Where the asymmetry is near 1, Vzz's sign and axis say little."]}, "run_times": {"this_property": ["Our DFT code, r²SCAN single point with electric field gradients (10 atoms, 2,352 k-points): 27 s on 16 vCPUs (AMD EPYC).", "Our DFT code, r²SCAN single point with electric field gradients (10 atoms, 1,152 k-points): 55 s on 4 vCPUs (AMD EPYC).", "Together these used 11 vCPU-minutes."]}}